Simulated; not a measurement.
{"formula": "MnGeTe3", "space_group": "R-3", "property": "relaxed structure and formation energy", "method": {"name": "r²SCAN+rVV10", "program": "dft", "known_error": "On layered crystals in our tests, it missed measured formation enthalpies by 0.08 eV per atom and volumes by 1.9% on average. Its competing phases and elements may have used any of our builds. Put on one zero, their energies agreed within 0.13 meV per atom in nine of ten, but about one magnetic run in fifty ended in another state."}, "notes": ["A learned potential took the relaxation's first steps, and DFT finished it. No distortion of lower symmetry was looked for, except any that an order of spins or orbitals brings, so the crystal may be unstable against one.", "The values with spin–orbit coupling rest on a further run, with no atom moved and the spins started along c. All the others leave it out.", "The hull is built from a list of measured and predicted phases of these elements, in the same method. Most of those were relaxed by a learned potential and then loosely by DFT, which in a few left the potential's cell as it was.", "In our tests the cohesive energies of 22 transition metals missed by 0.4 eV per atom on average, and a compound carries its elements' errors in proportion.", "The states at the Fermi level are averaged over about 0.1 eV.", "Our list of phases has no other structure of this formula, so none was compared.", "r²SCAN+rVV10 can give a metal moments that are too large, or that the real one lacks, and can choose the wrong order."], "caution": "Some of these results are doubtful; see the notes after them.", "structure": {"cell": {"a": 6.923, "c": 20.536}, "sites": [["Mn", "6c", 0, 0, 0.1652], ["Ge", "6c", 0, 0, 0.4416], ["Te", "18f", 0.0039, 0.3659, 0.413]], "relaxed_in": "r²SCAN+rVV10", "before_relaxation": {"source": "a calculated one, made by putting other elements into a structure from the Materials Project or the Crystallography Open Database and relaxing it with the learned potential PET-OMat", "space_group": "R-3", "cell": {"a": 6.914, "c": 21.615}, "sites": [["Mn", "6c", 0, 0, 0.166], ["Ge", "6c", 0, 0, 0.4437], ["Te", "18f", 0.0016, 0.3732, 0.4186]]}}, "values": {"formation_energy_eV_per_atom": -0.267, "energy_above_hull_meV_per_atom": 7, "cohesive_energy_eV_per_atom": 3.27, "band_gap_eV": 0.0, "states_at_fermi_level_per_eV_per_atom": 0.36, "unenhanced_sommerfeld_coefficient_mJ_per_K2_per_mol_of_atoms": 0.85, "density_g_per_cm3": 5.97, "volume_Å3_per_atom": 28.41, "magnetic_order": "ferromagnetic", "kind_of_order_is_decided_in_this_method": true, "net_moment_μB_per_formula_unit": 4.0, "formation_energy_with_spin_orbit_eV_per_atom": -0.263, "band_gap_with_spin_orbit_eV": 0.0, "states_at_fermi_level_with_spin_orbit_per_eV_per_atom": 0.37, "dimensions_of_bonding": 2, "is_polar": false, "nearest_neighbours_Å": {"Ge–Ge": 2.4, "Ge–Te": 2.59, "Mn–Te": 2.84}, "neighbours": {"Mn": "6 Te at 2.84 Å [MnTe₆ octahedron, angles 84 to 101°]", "Ge": "1 Ge at 2.40 Å and 3 Te at 2.59 Å [GeTe₃, with angles of 115°]", "Te": "1 Ge at 2.59 Å and 2 Mn at 2.84 Å"}, "shortest_distances_of_other_pairs_Å": {"Mn–Mn": 4.0}, "lowest_mixture_of_other_formulas": [{"formula": "MnTe2", "space_group": "P-3m1", "share_of_atoms": 0.6, "formation_energy_eV_per_atom": -0.41, "structure_is_by_analogy": true}, {"formula": "GeTe", "space_group": "R-3m", "share_of_atoms": 0.4, "formation_energy_eV_per_atom": -0.069, "structure_is_from": "Alexandria"}], "energy_above_that_mixture_meV_per_atom": 7}, "notes_on_the_results": {"notes": ["Through its 6 Te, Mn shares edges with 3 Mn, and corners with 6 Ge. Through its 3 Te, Ge shares corners with 6 Mn.", "The strongest bonds, judged by their lengths, form layers, and the shortest contact between those is Te–Te at 3.96 Å.", "The formation energy is relative to antiferromagnetic δ-Mn (lower in r²SCAN+rVV10 than its usual form), diamond Ge and trigonal Te.", "The MnTe₂ in the mixture lies 5 meV per atom below a measured form, which is in space group Pa-3 (COD 1011352).", "The relaxed crystal is itself among the listed phases, one built by analogy with a form of CrGeTe₃.", "The Mn ions lie on a symmetry axis and, by a rough count from the net moment, may have their d level partly filled. Uniform strains that split it led to no clearly lower state, but no run started from a Jahn–Teller distortion that alternates from ion to ion. So r²SCAN+rVV10 could have missed a gap that needs such a distortion, or an order of the orbitals or charges."]}, "run_times": {"relaxation_and_ground_state": ["r²SCAN+rVV10 single point (10 atoms, 50 k-points, spin-polarised): 3 s on one H100 GPU.", "r²SCAN+rVV10 single point (40 atoms, 49 k-points, spin-polarised, light settings): 57 s on 4 vCPUs (Intel Xeon Platinum 8488C).", "r²SCAN+rVV10 single point (10 atoms, 196 k-points, spin-polarised, light settings): 9 s on 16 vCPUs (AMD EPYC).", "r²SCAN+rVV10 relaxation (10 atoms, 196 k-points, spin-polarised, 8 steps): 35 s on 16 vCPUs (Intel Xeon).", "r²SCAN+rVV10 relaxation (10 atoms, 7×7×7 k-mesh, spin-polarised, 2 steps): 4 s on one H100 GPU.", "r²SCAN+rVV10 single point, 12 runs (spin-polarised, light settings): from 14 s (10 atoms, 50 k-points) to 80 s (20 atoms, 64 k-points) on 4 vCPUs, summing to 6.7 min.", "r²SCAN+rVV10 single point, 2 runs (20 atoms, 64 k-points, spin-polarised, light settings): 3 s each on one H100 GPU.", "r²SCAN+rVV10 relaxation, 2 runs (20 atoms, spin-polarised): 6 s (80 k-points, 6 steps) and 6 s (168 k-points, 4 steps) on one H100 GPU.", "r²SCAN+rVV10 single point with band energies, 2 runs (10 atoms, 7×7×7 k-mesh, spin-polarised): 17 s (bands at 30 k-points) and 27 s (bands at 138 k-points) on 16 vCPUs (AMD EPYC).", "r²SCAN+rVV10 single point with band energies (10 atoms, 7×7×7 k-mesh, bands at 48 k-points, spin-polarised): 3 s on one H100 GPU.", "r²SCAN+rVV10 single point with density of states (10 atoms, 81 k-points, 648-point k-mesh for the density of states, spin-polarised): 19 s on 16 vCPUs (AMD EPYC).", "r²SCAN+rVV10+SOC single point with density of states (10 atoms, 81 k-points, 648-point k-mesh for the density of states): 8.8 min on 16 vCPUs (Intel Xeon).", "Together these used 3.3 vCPU-hours and 28 s of an H100."]}}